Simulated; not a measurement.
{"formula": "MnTi3S6", "space_group": "P-31c", "property": "magnetic moments under pressure", "method": {"name": "r²SCAN, from cells of slightly less and more volume with the shape and atoms relaxed, at 0 K", "program": "dft", "known_error": "In our tests of r²SCAN on three strongly magnetic metals, the net moment's fall with pressure was within 12% of the measured one in two of them, but three times too small in YFe₂, and in 29 crystals whose d ln m/d ln V was 1 or more, another meta-GGA found no magnetic order in half, and typically differed by a factor of two in the rest."}, "notes": ["The remaining notes are on the crystal's structure and ground state.", "Without a U, r²SCAN can turn an insulating sulfide or selenide with moments into a metal, as r²SCAN did GaV₄S₈ in our tests, though most such metals had no gap in HSE06 either.", "r²SCAN can give a metal moments that are too large, or that the real one lacks, and can choose the wrong order."], "structure": {"cell": {"a": 5.952, "c": 11.935}, "sites": [["Mn", "2c", "1/3", "2/3", 0.25], ["Ti", "2b", 0, 0, 0], ["Ti", "4f", "1/3", "2/3", 0.5048], ["S", "12i", 0.0026, 0.3335, 0.1203]], "relaxed_in": "r²SCAN", "starting_structure": "a guess, made by putting other elements into another crystal's structure, and relaxing or resizing it with learned potentials"}, "values": {"log_moment_slope_with_log_volume": 1.68, "hydrostatic_bulk_modulus_GPa": 54.5}, "ground_state": {"method": "r²SCAN", "program": "dft", "energy_above_hull_meV_per_atom": 0, "magnetic_order": "ferrimagnetic"}, "notes_on_the_results": {"notes": ["With 2% less and more volume (steps of 0.02 in ln V), and the shape and atoms relaxed, in the same magnetic order, the pressure changes by +1.15 and −1.02 GPa, which is a bulk modulus of 54.5 GPa. Each 1% of volume changes a by 0.27% and c by 0.46%.", "The integral of the spin density's size, which is 0.60 μB per atom, changes by −2.99% when squeezed and by +3.73% when stretched, so d ln m/d ln V is 1.68. The net moment changes by +0.059 and −0.101 μB per formula unit."]}, "run_times": {"this_property": ["r²SCAN relaxation in a fixed cell, 5 runs (20 atoms, 294 k-points, spin-polarised): from 13 s (1 step) to 54 s (2 steps) on 16 vCPUs, summing to 2.2 min."]}}